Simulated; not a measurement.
{"material": "amorphous SiO₂/largely crystalline HfO₂ with an oxide layer of 50% Al and 50% Ta, at 10.9×10¹⁴ cations/cm²", "family": "thinner and thicker dipole layers between amorphous silica and largely crystalline hafnia", "design": {"dopant": "Ta", "codopant": "Al", "share": 50, "cations": 12}, "added_cations_1e14_per_cm2": {"Al": 5.44, "Ta": 5.44}, "method": "Learned potentials made this structure. NEP89 quenched the two films, and PET-MAD relaxed them, and then, with every mass set to 25 u, melted the middle of the stack at 5000 K, held it at 3200 K for 4.5 ps, cooled it to 1400 K in 9 ps and then to 100 K, and relaxed it. r²SCAN at 500 eV (PAW, Γ point, dipole correction) then relaxed it for up to 12 steps, towards 0.12 eV/Å. Atoms tagged 0 stayed where the potentials put them, and those tagged 2 moved as one body. The undoped stacks' and crystalline oxides' values were calculated beforehand in the DFT code, with the same PAW files. A threshold shift is the vacuum step of a blank, which is the same stack with a layer of HfO₂, less this stack's. The blank's layer has as many cations as this one. What HSE06 adds to the blank is taken from a blank with eight. No cell was tested for whether bonds still join the silica to the hafnia.", "check_against_measurements": "At this dose the method failed its check. With La, Al and Y, mean shifts from the blank were 0.37 V off, where predicting no shift gives 0.29, though the three came out in the measured order. From the stack with no layer, which wasn't the check's zero, they were 0.20 V off. The measured values were interpolated or scaled from other doses, and the other elements and quantities are unchecked at this one. Measured with Al alone, in other stacks: +40 mV for each 10¹⁴/cm² (Suarez-Segovia et al., IEEE Electron Device Letters), and +0.12 V for 0.56 nm of its oxide (Zheng et al., IEEE Transactions on Electron Devices, 2022). Measured with Ta alone, in other stacks: about +0.1 V from a cap of unknown dose (Sato et al., VLSI Symposium 2008).", "limits": "There is no silicon channel, gate metal or fixed charge, and the layer was put at the interface by hand. The potentials have no explicit long-range electrostatics. PET-MAD's energies favour large dipoles more than r²SCAN's do, so it probably exaggerates differences between layers. The slab's free faces can set its gap. The melt's height is fixed by an assumed volume for each oxide, which the added thickness mostly repeats.", "note": "This is one small glass. Its step scatters from glass to glass by 0.6 to 1.2 V, depending on the layer, so only the mean of many is a prediction. A state's shares are as the DFT code divides it among the atoms, and another division would give other shares.", "zero_of_the_shifts": "The blank only adds HfO₂ to HfO₂, which should shift nothing, yet its vacuum step lies 0.41 ± 0.05 V from that of the stack with no layer, for an unknown cause. So the zero of these shifts is unsure by about that much, and those from the blank were mostly more negative than the measured ones.", "threshold_shift_of_all_cells_V": {"mean": 0.024, "standard_error": 0.073, "cells": 128, "mean_from_the_stack_with_no_layer": 0.434}, "r2SCAN": {"vacuum_step_hafnia_less_silica_eV": 0.118, "slab_gap_eV": 2.756, "highest_filled_state_shares": {"O": 0.93, "Si": 0.0, "Hf": 0.05, "Al": 0.02, "Ta": 0.01}, "lowest_empty_state_shares": {"O": 0.38, "Si": 0.02, "Hf": 0.0, "Al": 0.02, "Ta": 0.57}, "threshold_shift_V": -1.23, "largest_force_left_eV_per_angstrom": 0.076, "dopants": {"Al": {"effective_coordination_number": 4.07, "oxygen_bond_angstrom": 1.782, "share_of_its_oxygens_on_Si": 0.3, "share_of_its_oxygens_on_Hf": 0.5}, "Ta": {"effective_coordination_number": 4.91, "oxygen_bond_angstrom": 1.935, "share_of_its_oxygens_on_Si": 0.23, "share_of_its_oxygens_on_Hf": 0.58}}, "Si_O_Si_bridges": 41, "oxygens_on_one_Si": 14, "O_O_bonds": 0}, "structure_from_the_learned_potentials": {"cell_angstrom": [10.5, 10.5, 30.0], "elements": "O O O Si O Si Si Si O O O O O O Si O Si Si O O O O O O Si O Si O O Si Si Si O Si O O O Si Si O O O O O O O O Si O O O Si O Si O O O O O O Si O Si O Si O Si O Si O Si O O O O O O O Hf O O O O O O Hf Hf Hf O Hf O Hf O O Hf O O O O O O O O O O Hf O O Hf O O O O Hf O Hf Hf O O O O Hf O Hf O O Hf O O O Hf Hf O O Hf Hf Hf Hf O Hf Hf O O Hf O O O Al Al O O Al Al O O Al O O O O Ta Ta O Ta O O Ta O O O O O O Ta O Ta O O O Al", "tags": "101000111111111001111000110001010101111100111011101011100000001001110000112112112122122211111222121211211222112211112222212112211111212222212221111111111111111111111111111111111111", "positions_angstrom": [[4.684, 7.592, 11.167], [4.009, 0.845, 5.613], [1.015, 1.622, 11.148], [4.506, 9.771, 5.728], [3.148, 3.468, 6.08], [2.521, 4.906, 6.677], [3.216, 4.897, 9.596], [8.747, 3.0, 9.093], [4.786, 10.071, 12.148], [9.903, 5.993, 11.241], [9.4, 0.231, 11.742], [9.038, 7.992, 12.426], [1.912, 5.584, 10.237], [7.939, 5.652, 13.22], [3.581, 2.598, 13.917], [4.399, 2.02, 7.973], [7.486, 9.611, 5.919], [3.898, 2.173, 9.496], [6.812, 10.091, 15.981], [3.249, 0.815, 10.074], [7.138, 9.25, 11.711], [7.993, 0.663, 5.778], [10.472, 0.589, 6.162], [8.596, 8.468, 5.505], [6.053, 10.283, 11.144], [7.156, 6.498, 10.822], [9.773, 7.464, 6.061], [3.448, 8.718, 5.017], [9.188, 4.302, 8.19], [2.404, 0.941, 11.457], [3.411, 1.947, 6.676], [8.43, 6.405, 11.894], [0.634, 7.739, 5.171], [10.044, 1.752, 11.763], [2.069, 1.305, 7.334], [2.115, 9.887, 11.862], [1.816, 7.104, 12.232], [8.709, 9.336, 11.422], [0.912, 6.613, 10.941], [7.211, 3.274, 9.523], [2.666, 6.396, 5.969], [0.243, 10.16, 8.558], [8.972, 8.827, 9.906], [2.809, 3.344, 9.695], [10.126, 2.366, 13.261], [9.349, 5.873, 5.988], [5.726, 9.906, 9.612], [2.002, 1.902, 17.32], [0.833, 7.903, 9.964], [8.902, 1.745, 8.056], [4.992, 2.675, 10.539], [9.834, 4.478, 6.702], [4.703, 5.35, 10.136], [6.537, 2.731, 10.894], [9.37, 2.673, 10.575], [1.863, 9.152, 6.857], [10.144, 7.732, 7.638], [6.03, 9.548, 5.146], [9.42, 3.087, 5.896], [0.948, 4.583, 6.851], [9.185, 1.55, 6.456], [3.348, 5.159, 8.034], [5.628, 6.696, 10.17], [7.209, 9.273, 7.482], [2.166, 7.961, 5.742], [6.849, 1.171, 11.22], [10.296, 8.655, 8.968], [6.888, 3.548, 12.221], [1.078, 0.036, 7.218], [4.611, 9.432, 7.326], [5.838, 8.989, 8.28], [5.655, 7.423, 8.669], [8.644, 2.066, 17.729], [7.876, 5.014, 17.169], [1.691, 4.287, 24.931], [7.076, 3.175, 15.32], [9.832, 2.485, 20.146], [4.13, 0.778, 24.981], [9.571, 0.664, 19.084], [8.529, 4.618, 21.154], [1.726, 2.54, 22.974], [8.296, 7.801, 20.521], [1.69, 0.786, 24.927], [6.942, 7.781, 24.932], [0.58, 0.682, 21.387], [5.567, 4.281, 23.458], [0.319, 4.283, 23.455], [8.235, 6.03, 24.555], [1.056, 4.195, 21.301], [8.027, 2.729, 21.026], [7.844, 9.83, 18.75], [1.648, 6.075, 20.836], [6.694, 7.718, 17.332], [4.132, 4.28, 24.982], [5.567, 0.779, 23.459], [9.38, 0.782, 24.983], [5.823, 1.506, 17.668], [1.728, 9.531, 22.973], [8.308, 0.626, 20.772], [9.383, 4.282, 24.981], [2.814, 6.018, 15.232], [0.431, 7.771, 21.39], [9.698, 2.534, 23.165], [2.365, 3.456, 17.154], [6.008, 5.742, 15.182], [8.234, 9.529, 24.557], [9.704, 9.535, 23.168], [4.45, 2.529, 23.168], [6.961, 9.555, 20.666], [3.434, 5.624, 19.925], [6.977, 6.032, 22.972], [9.702, 6.032, 23.162], [2.889, 0.414, 20.441], [4.86, 4.257, 19.629], [5.806, 7.77, 21.301], [9.766, 6.212, 16.482], [8.232, 2.531, 24.558], [4.452, 9.528, 23.165], [6.978, 9.526, 22.974], [6.942, 4.284, 24.928], [1.692, 7.78, 24.925], [4.529, 0.908, 19.548], [1.728, 6.028, 22.969], [4.906, 0.274, 16.274], [4.266, 6.66, 17.589], [4.452, 6.029, 23.165], [0.316, 0.785, 23.458], [5.714, 0.747, 21.183], [1.451, 8.973, 16.219], [5.782, 4.439, 21.376], [1.65, 9.397, 20.83], [1.432, 2.336, 20.633], [9.384, 7.78, 24.978], [6.83, 3.104, 19.41], [0.319, 7.781, 23.453], [5.57, 7.779, 23.458], [2.983, 6.029, 24.554], [2.982, 2.531, 24.556], [4.132, 7.779, 24.982], [7.274, 6.091, 20.948], [2.983, 9.528, 24.556], [6.976, 2.53, 22.975], [6.939, 0.78, 24.928], [4.391, 7.555, 19.69], [1.21, 6.263, 17.04], [0.274, 6.211, 19.503], [3.184, 1.816, 12.552], [9.68, 8.221, 14.15], [1.868, 4.782, 16.116], [4.196, 1.464, 14.891], [3.006, 7.85, 21.112], [9.874, 7.718, 19.621], [0.535, 2.847, 14.695], [0.139, 4.305, 15.645], [2.225, 3.361, 14.412], [0.369, 10.272, 15.789], [5.392, 4.188, 17.598], [0.08, 9.403, 19.488], [9.614, 10.253, 17.012], [10.225, 9.825, 14.263], [8.039, 9.072, 16.982], [7.12, 2.992, 17.43], [1.052, 1.604, 18.618], [2.708, 7.811, 16.941], [4.089, 8.994, 16.361], [6.047, 6.072, 19.296], [6.04, 6.007, 17.075], [4.739, 3.745, 13.727], [1.051, 1.464, 15.923], [3.572, 2.756, 19.911], [3.312, 0.94, 17.55], [5.244, 9.452, 19.357], [3.27, 8.216, 13.917], [6.533, 4.318, 13.984], [0.271, 6.895, 14.491], [3.502, 8.666, 12.199], [2.643, 8.364, 18.716], [8.658, 7.764, 15.502], [9.286, 7.562, 17.885], [1.965, 6.926, 14.038]]}, "structure_after_r2SCAN": {"cell_angstrom": [10.5, 10.5, 30.0], "elements": "O O O Si O Si Si Si O O O O O O Si O Si Si O O O O O O Si O Si O O Si Si Si O Si O O O Si Si O O O O O O O O Si O O O Si O Si O O O O O O Si O Si O Si O Si O Si O Si O O O O O O O Hf O O O O O O Hf Hf Hf O Hf O Hf O O Hf O O O O O O O O O O Hf O O Hf O O O O Hf O Hf Hf O O O O Hf O Hf O O Hf O O O Hf Hf O O Hf Hf Hf Hf O Hf Hf O O Hf O O O Al Al O O Al Al O O Al O O O O Ta Ta O Ta O O Ta O O O O O O Ta O Ta O O O Al", "tags": "101000111111111001111000110001010101111100111011101011100000001001110000112112112122122211111222121211211222112211112222212112211111212222212221111111111111111111111111111111111111", "positions_angstrom": [[4.683, 7.603, 11.137], [4.009, 0.845, 5.613], [0.933, 1.563, 10.985], [4.506, 9.771, 5.728], [3.148, 3.468, 6.08], [2.521, 4.906, 6.677], [3.207, 4.882, 9.592], [8.706, 3.005, 9.068], [4.748, 10.107, 12.114], [9.898, 5.977, 11.16], [9.34, 0.232, 11.642], [9.02, 7.973, 12.323], [1.884, 5.571, 10.179], [7.965, 5.642, 13.156], [3.534, 2.633, 13.771], [4.399, 2.02, 7.973], [7.486, 9.611, 5.919], [3.868, 2.155, 9.484], [6.791, 10.116, 15.771], [3.202, 0.785, 10.0], [7.103, 9.246, 11.689], [7.993, 0.663, 5.778], [10.472, 0.589, 6.162], [8.596, 8.468, 5.505], [6.029, 10.297, 11.135], [7.15, 6.485, 10.768], [9.773, 7.464, 6.061], [3.448, 8.718, 5.017], [9.188, 4.302, 8.19], [2.325, 0.92, 11.364], [3.411, 1.947, 6.676], [8.431, 6.386, 11.828], [0.634, 7.739, 5.171], [10.002, 1.74, 11.679], [2.069, 1.305, 7.334], [2.072, 9.878, 11.818], [1.81, 7.106, 12.155], [8.665, 9.328, 11.364], [0.898, 6.608, 10.885], [7.149, 3.231, 9.424], [2.666, 6.396, 5.969], [0.243, 10.16, 8.558], [8.921, 8.816, 9.845], [2.782, 3.332, 9.667], [10.128, 2.351, 13.163], [9.349, 5.873, 5.988], [5.719, 9.919, 9.594], [1.984, 1.905, 17.147], [0.823, 7.913, 9.93], [8.902, 1.745, 8.056], [4.955, 2.644, 10.529], [9.834, 4.478, 6.702], [4.689, 5.34, 10.133], [6.51, 2.729, 10.831], [9.307, 2.714, 10.551], [1.863, 9.152, 6.857], [10.144, 7.732, 7.638], [6.03, 9.548, 5.146], [9.42, 3.087, 5.896], [0.948, 4.583, 6.851], [9.185, 1.55, 6.456], [3.348, 5.159, 8.034], [5.616, 6.688, 10.158], [7.209, 9.273, 7.482], [2.166, 7.961, 5.742], [6.831, 1.182, 11.198], [10.273, 8.663, 8.959], [6.894, 3.621, 12.083], [1.078, 0.036, 7.218], [4.611, 9.432, 7.326], [5.838, 8.989, 8.28], [5.655, 7.423, 8.669], [8.621, 2.082, 17.531], [7.844, 5.052, 16.987], [1.643, 4.313, 24.7], [7.026, 3.18, 15.161], [9.811, 2.523, 19.932], [4.082, 0.804, 24.75], [9.554, 0.684, 18.894], [8.489, 4.65, 20.96], [1.678, 2.566, 22.744], [8.242, 7.827, 20.328], [1.642, 0.812, 24.697], [6.895, 7.807, 24.701], [0.532, 0.699, 21.146], [5.52, 4.307, 23.227], [0.271, 4.309, 23.225], [8.188, 6.056, 24.325], [1.038, 4.222, 21.071], [8.03, 2.752, 20.834], [7.803, 9.871, 18.55], [1.597, 6.09, 20.603], [6.641, 7.765, 17.135], [4.085, 4.306, 24.751], [5.519, 0.805, 23.228], [9.332, 0.808, 24.753], [5.798, 1.528, 17.488], [1.68, 9.557, 22.743], [8.274, 0.653, 20.57], [9.335, 4.308, 24.75], [2.791, 6.002, 15.089], [0.38, 7.795, 21.15], [9.651, 2.56, 22.935], [2.334, 3.463, 17.009], [5.954, 5.798, 14.989], [8.186, 9.555, 24.326], [9.656, 9.561, 22.937], [4.403, 2.555, 22.937], [6.93, 9.58, 20.456], [3.38, 5.658, 19.68], [6.93, 6.058, 22.742], [9.654, 6.058, 22.931], [2.86, 0.427, 20.247], [4.793, 4.286, 19.409], [5.758, 7.791, 21.075], [9.724, 6.222, 16.365], [8.185, 2.557, 24.328], [4.404, 9.554, 22.935], [6.931, 9.552, 22.744], [6.894, 4.31, 24.698], [1.644, 7.806, 24.694], [4.487, 0.918, 19.361], [1.68, 6.054, 22.738], [4.898, 0.305, 16.086], [4.228, 6.688, 17.386], [4.405, 6.055, 22.934], [0.268, 0.811, 23.227], [5.677, 0.771, 20.971], [1.419, 8.955, 15.976], [5.713, 4.489, 21.146], [1.607, 9.423, 20.61], [1.405, 2.364, 20.43], [9.336, 7.806, 24.747], [6.812, 3.149, 19.222], [0.271, 7.807, 23.222], [5.523, 7.805, 23.228], [2.935, 6.055, 24.323], [2.934, 2.557, 24.326], [4.084, 7.805, 24.751], [7.224, 6.102, 20.733], [2.936, 9.554, 24.325], [6.928, 2.556, 22.745], [6.891, 0.806, 24.698], [4.35, 7.59, 19.505], [1.183, 6.285, 16.886], [0.195, 6.21, 19.294], [3.071, 1.853, 12.423], [9.673, 8.21, 14.031], [1.827, 4.801, 15.991], [4.165, 1.482, 14.707], [2.966, 7.871, 20.908], [9.832, 7.741, 19.453], [0.519, 2.862, 14.585], [0.104, 4.306, 15.529], [2.194, 3.398, 14.285], [0.355, 10.279, 15.596], [5.359, 4.218, 17.39], [0.04, 9.416, 19.27], [9.597, 10.267, 16.805], [10.21, 9.815, 14.074], [8.008, 9.104, 16.797], [7.092, 3.006, 17.278], [1.025, 1.592, 18.425], [2.688, 7.838, 16.767], [4.065, 9.042, 16.206], [6.004, 6.095, 19.072], [6.01, 6.047, 16.894], [4.696, 3.76, 13.537], [1.051, 1.463, 15.751], [3.525, 2.779, 19.701], [3.296, 0.953, 17.363], [5.211, 9.476, 19.14], [3.241, 8.214, 13.853], [6.483, 4.344, 13.86], [0.23, 6.864, 14.346], [3.481, 8.68, 12.151], [2.584, 8.409, 18.524], [8.625, 7.77, 15.347], [9.228, 7.598, 17.724], [1.924, 6.925, 13.94]]}, "run_times": ["melt and quench of 2 cells with the learned potential PET-MAD, 64 runs (180 atoms): 3,320 to 6,117 s each on 4 vCPUs (AMD EPYC, Intel Xeon).", "r²SCAN relaxation, 128 runs (180 atoms): 128 to 906 s each on 16 vCPUs (AMD EPYC, Intel Xeon).", "HSE06 single point, 4 runs (180 atoms): 454 to 671 s each on 16 vCPUs (AMD EPYC)."]}